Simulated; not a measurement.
{"formula": "RbMnPuCl6", "space_group": "P-31c", "property": "refractive index and optical absorption", "method": {"name": "r²SCAN+U+rVV10 by independent particles, moved to HSE06's gap, without excitons, local fields, phonons or spin–orbit coupling", "program": "dft", "known_error": "We have no test on magnets, and in our tests on 54 other crystals with direct gaps over 1.2 eV, it missed the refractive index measured below the gap by 3% on average."}, "notes": ["Spin–orbit coupling, which is left out, splits a partly filled f shell, and may change the gap and this spectrum markedly.", "The onsets share the error of HSE06's gap. We have no test on such magnets, and in our tests on four magnetic dioxides of actinides HSE06 missed the measured gap by 0.3 eV on average.", "The remaining notes are on the crystal's structure and ground state.", "A partly filled 5f shell has several states in r²SCAN, and a calculation can end in one that is up to 0.1 eV per atom above the lowest, with another gap and another ranking of the magnetic orders.", "r²SCAN puts the filled 5f levels of plutonium too high and the empty ones too low, so the real gap may be much wider than r²SCAN's, as it was by 1.5 to 2 eV in our tests of three dioxides.", "With spin–orbit coupling a gap in r²SCAN+U+rVV10 is usually too narrow, so it needn't be nearer the real one than the gap without.", "r²SCAN+U+rVV10 can choose the wrong magnetic order, or give one to a crystal that really has none."], "caution": "Some of these results are doubtful; see the notes after them.", "values": {"refractive_index_at_long_wavelengths": 1.62, "electronic_permittivity": 2.63, "refractive_index_at_589_nm": 1.64, "refractive_index_at_589_nm_by_polarisation": {"across c": 1.65, "along c": 1.62}, "birefringence_at_long_wavelengths": 0.029, "birefringence_at_589_nm": 0.032, "abbe_number": 52, "onset_of_direct_absorption_at_1_per_μm_eV": 5.74, "onset_above_band_gap_eV": 2.14, "onset_of_direct_absorption_at_10_per_μm_eV": 6.4, "direct_absorption_at_589_nm_per_μm": 0, "efficiency_of_an_ideal_solar_cell_0.5_μm_thick_by_direct_absorption_percent": 0.1}, "structure": {"cell": {"a": 6.883, "c": 13.811}, "sites": [["Rb", "2b", 0, 0, 0], ["Mn", "2c", "1/3", "2/3", 0.25], ["Pu", "2d", "2/3", "1/3", 0.25], ["Cl", "12i", 0.0196, 0.382, 0.1421]], "relaxed_in": "r²SCAN+U+rVV10 (U = 1.7 eV on Mn)", "starting_structure": "a calculated one from the Alexandria database"}, "ground_state": {"method": "r²SCAN+U+rVV10", "program": "dft", "energy_above_hull_meV_per_atom": 53, "magnetic_order": "ferrimagnetic"}, "notes_on_the_results": {"notes": ["Every transition is moved up by 2.59 eV, which makes the least direct gap 3.64 eV, as in HSE06. The band gap in HSE06 is 3.60 eV, and without phonons nothing is absorbed between the two. The calculated cell, of 36 atoms, is nearly 2 copies of a smaller one, whose bands it folds together, so the least direct gap here may be an indirect gap of that smaller cell.", "The transition across r²SCAN+U+rVV10's least direct gap is forbidden or nearly so: its Kane energy 2|p|²/m is under 0.01 eV. No transition at that point up to 3.0 eV higher has a mean Kane energy of 1 eV.", "Direct absorption that is under 1 per μm, but can still matter in a thick piece, begins at the least direct gap of 3.64 eV.", "Some polarisation reaches 1 per μm at 4.05 eV, but from 4.07 to 5.72 eV none does, and only at 5.80 eV do they all. By axis, it is first reached at 5.75 eV across c and 5.73 eV along c. In between, the strongest absorption falls back to 0.00 per μm, at 4.97 eV.", "Up to 11 eV, the mean ε₂, smoothed by 0.1 eV, has peaks of 1.0 at 6.6 eV and 2.5 at 9.2 eV.", "The shift exceeds the gap that it corrects, so the strength of the absorption near the edge is uncertain. Where that absorption is strong, the index is uncertain too, even at long wavelengths. In a magnet one shift for all transitions is crude, and those within an ion's own shell, which colour many such crystals, are missing. Its magnetic order, with its orbitals, has less symmetry than the given structure, and so adds to any difference between polarisations. Domains, or warmth, would average that part out. With Pu, spin–orbit coupling could lower the edge by anything from almost nothing to about 1.2 eV, and no value from this spectrum is corrected for that. If p, d or f levels of Pu form a band edge, spin–orbit coupling mixes them, which can brighten a weak or forbidden transition, though not one that parity forbids, and can shrink the spread between polarisations. r²SCAN+U+rVV10 misplaces the f levels of Pu, so the transitions from or to them are unreliable.", "The order of its spins splits polarisations that the given structure makes alike, so the spread of the onsets is unsure, and the birefringence may owe something to that order.", "A weaker band lies below the main absorption, and the onset at 1 per μm may be either's.", "The remaining notes are on the crystal's structure and ground state.", "The ground state's moments on plutonium are the spins alone, without the orbital moments that spin–orbit coupling brings. The real moments on plutonium, and their order, may be quite different, or they may vanish.", "A distortion to a lower symmetry strains the crystal by up to 0.3% and shifts atoms by up to 0.07 Å, which is averaged out in the structure that is given.", "The ground state's band edges weren't searched for again with spin–orbit coupling, so its gap with that may be too wide."]}, "run_times": {"this_property": ["HSE06 single point with band energies, 2 runs (36 atoms, 4 k-points, bands at 6 k-points, spin-polarised): 27 to 77 min each on 32 vCPUs (Intel Xeon).", "PBEsol+U single point, 2 runs (36 atoms, 4 k-points, spin-polarised): 2.2 to 3.2 min each on 4 vCPUs (Intel Xeon).", "PBEsol+U search for the lowest filling of the orbitals (36 atoms, 4 k-points, spin-polarised, light settings): 5.6 min on 16 vCPUs (Intel Xeon).", "r²SCAN+U+rVV10 single point with independent-particle optics, with its SCF unconverged (36 atoms, 32 k-points, 264 empty bands, spin-polarised): 26 min on 16 vCPUs (Intel Xeon).", "r²SCAN+U+rVV10 single point with independent-particle optics, 2 runs (36 atoms, 32 k-points, spin-polarised): 11 min (1 k-point for the optics, 125 empty bands) and 2.8 h (264 empty bands, k·p interpolation between the k-points) on 16 vCPUs (Intel Xeon).", "Together these used 111 vCPU-hours."]}}